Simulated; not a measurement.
{"formula": "Ti5Nb2Rh", "space_group": "Fmm2", "property": "relaxed structure and formation energy", "method": {"name": "r²SCAN", "program": "dft", "known_error": "On alloys and other crystals with few anions or none in our tests, it missed measured formation enthalpies by 0.05 eV per atom and volumes by 1.5% on average. Its competing phases and elements may have used any of our builds. Put on one zero, their energies agreed within 0.13 meV per atom in nine of ten, but about one magnetic run in fifty ended in another state."}, "notes": ["A learned potential took the relaxation's first steps, and DFT finished it. No distortion of lower symmetry was looked for, except any that an order of spins or orbitals brings, so the crystal may be unstable against one.", "The hull is built from a list of measured and predicted phases of these elements, in the same method. Most of those were relaxed by a learned potential and then loosely by DFT, which in a few left the potential's cell as it was.", "In our tests the cohesive energies of 22 transition metals missed by 0.4 eV per atom on average, and a compound carries its elements' errors in proportion.", "The states at the Fermi level are averaged over about 0.1 eV.", "A label such as Ti1 counts that element's sites, in the structure's order.", "The formation energy is relative to ω-Ti (lower in r²SCAN than its usual form), bcc Nb and fcc Rh.", "Our list of phases has no other structure of this formula, so none was compared."], "structure": {"cell": {"a": 6.454, "b": 8.97, "c": 9.135}, "sites": [["Ti", "4a", 0, 0, 0], ["Ti", "8b", 0.25, 0.25, 0.0282], ["Ti", "8d", 0.2415, 0, 0.2694], ["Nb", "8c", 0, 0.238, 0.7837], ["Rh", "4a", 0, 0, 0.5238]], "relaxed_in": "r²SCAN", "before_relaxation": {"source": "a calculated one from the Alexandria database", "space_group": "Fmm2", "cell": {"a": 6.479, "b": 9.005, "c": 9.161}, "sites": [["Ti", "4a", 0, 0, 0], ["Ti", "8b", 0.25, 0.25, 0.028], ["Ti", "8d", 0.2407, 0, 0.2687], ["Nb", "8c", 0, 0.238, 0.7834], ["Rh", "4a", 0, 0, 0.5235]]}}, "values": {"formation_energy_eV_per_atom": -0.158, "energy_above_hull_meV_per_atom": 92, "cohesive_energy_eV_per_atom": 5.37, "band_gap_eV": 0.0, "states_at_fermi_level_per_eV_per_atom": 1.3, "unenhanced_sommerfeld_coefficient_mJ_per_K2_per_mol_of_atoms": 3.07, "density_g_per_cm3": 6.63, "volume_Å3_per_atom": 16.53, "magnetic_order": "none", "dimensions_of_bonding": 3, "is_polar": true, "nearest_neighbours_Å": {"Ti–Ti": 2.69, "Ti–Nb": 2.71, "Ti–Rh": 2.76}, "neighbours": {"Ti1": "8 Ti (2 at 2.69, 4 at 2.77 and 2 at 2.91 Å), 4 Nb (2 at 2.91 and 2 at 3.50 Å) and 2 Rh at 3.23 Å", "Ti2": "4 Nb (2 at 2.76 and 2 at 2.84 Å), 2 Rh at 2.76 Å and 8 Ti (2 at 2.77 and 6 at 3.14 to 3.26 Å)", "Ti3": "8 Ti at 2.69 to 3.34 Å, 4 Nb (2 at 2.71 and 2 at 2.82 Å) and 2 Rh at 2.80 Å", "Nb": "10 Ti (9 at 2.71 to 2.91 and 1 at 3.50 Å), 2 Rh at 3.19 and 3.21 Å and 2 Nb at 3.23 Å", "Rh": "10 Ti (4 at 2.76, 4 at 2.80 and 2 at 3.23 Å) and 4 Nb (2 at 3.19 and 2 at 3.21 Å)"}, "lowest_mixture_of_other_formulas": [{"formula": "Ti2Rh", "space_group": "I4/mmm", "share_of_atoms": 0.375, "formation_energy_eV_per_atom": -0.667, "structure_is_from": "the Materials Project"}, {"formula": "Ti", "share_of_atoms": 0.375}, {"formula": "Nb", "share_of_atoms": 0.25}], "energy_above_that_mixture_meV_per_atom": 92}, "notes_on_the_results": {"notes": ["No lower state came from starting with parallel or opposed spins."]}, "run_times": {"relaxation_and_ground_state": ["The learned potential PET-MAD, first guess at the structure, which DFT may not use (8 atoms): 13 s on 4 vCPUs (AMD EPYC).", "r²SCAN single point, 16 runs (8 atoms): from 14 s (7×7×7 k-mesh, light settings) to 60 s (7×7×7 k-mesh, spin-polarised, light settings) on 4 vCPUs (AMD EPYC), summing to 9.2 min.", "r²SCAN single point, 5 runs (spin-polarised, light settings): from 18 s (8 atoms, 7×7×7 k-mesh) to 57 s (16 atoms, 180 k-points) on 16 vCPUs (AMD EPYC), summing to 2.8 min.", "r²SCAN relaxation (8 atoms, 256 k-points, 8 steps): 12 s on 16 vCPUs (AMD EPYC).", "r²SCAN single point with band energies (8 atoms, 7×7×7 k-mesh, bands at 280 k-points): 12 s on 16 vCPUs (AMD EPYC).", "Together these used 88 vCPU-minutes."]}}